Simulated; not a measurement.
{"film": "amorphous Ga–Zn oxide (Ga:Zn = 2:1)", "defect": "an oxygen vacancy", "method": "Plane-wave PAW DFT in VASP 6.6.1, with the potentials In_d, Ga_d_GW, Zn, O and H, at 450 eV, in a periodic amorphous cell of about 72 metal atoms, made self-consistent at the one k-point (¼, ¼, ¼). Each run begins with a rough one in PBEsol, which in a charged cell gives a BRMIX warning, as it starts from neutral atoms. Every run is a single point at a structure that r²SCAN relaxed in our DFT code, in a cell that a learned potential had quenched. A defect's structure is a minimum from a search about one site. It needn't be the lowest there, nor its charge the stable one. The cell has one defect for about 100 O, and a uniform background cancels any charge. Its O are matched to the perfect film's by the least movement, which also names any vacant site, and a distance from the defect is from the nearest of that site and its H. r²SCAN and LAK are meta-GGAs, and HSE06 is a screened hybrid. A shift is a core electron's binding energy, as XPS sees it, less its element's mean in the perfect cell. An initial-state shift has no hole, and is that of the depth of r²SCAN's 1s level, for the metals too. A shift with the hole comes from the cost in total energy of taking an electron from one atom's O 1s, In 3d, Ga 2p or Zn 2p shell and out of the cell, while the valence electrons relax, without spin, and the atoms and the other core electrons are held. That cost less the 1s level's depth is set against its mean over eight O, or two atoms of that metal, drawn at random from the perfect cell, and the difference is added to the initial-state shift. A defect's cell is aligned with the perfect one on the levels of the half of the atoms that lie furthest from the defect. The atoms described are any hydroxyl's O, the nearest metal to any H on metal and, where electrons are trapped, the nearby metal or pair of metals whose spheres gain most s electrons in r²SCAN. Beside an H, those must also match the metals that hold the electrons in our DFT code. If that leaves no O or no metal, the most changed one is added, which is that within 4 Å whose 1s level the defect moves most, up or down. In, Ga and Zn count as bonded to O within 2.65, 2.35 and 2.5 Å, and to H within 2.45, 2.2 and 2.25, and H to O within 1.3.", "film's_making": "The film is modelled by 8 cubic, periodic and stoichiometric cells of 168 atoms, with no surface and no hydrogen of their own. A learned potential cooled each from a melt, at 10 K/ps from 1,900 to 700 K, at no pressure. r²SCAN relaxed the cells to zero pressure, though a cube keeps a shear stress of about 1 GPa, and aged them: it put a vacancy (neutral, and +2) or a proton at each O, or a hydride beside each metal atom, relaxed, undid that and relaxed again, and kept any form that was over 0.04 eV lower with no O–O or metal–metal bond. A wider search can still find lower ones. A sputtered or ALD film isn't made so, and its structure may differ.", "known_errors": "An initial-state shift can have the wrong sign beside a defect: in our first 450 or so defects, r²SCAN's hole added 0.4 to 1.0 eV at a hydroxyl, and took 0.3 to 1.0 eV from a metal with trapped electrons, 0.2 ± 0.1 from a hydride's metal and 0.1 ± 0.2 from an O beside a vacancy. Beside a charged defect that was alone, with no free carriers, the shifts would be roughly 0.2 eV higher for each positive charge and lower for each negative one, which can be 100% of them, and that isn't added. The few drawn atoms leave the zero of the shifts with a hole unsure by about 0.04 eV, or 8% of a shift of 0.5 eV. In five defects' cells, a cutoff of 600 eV or four k-points moved r²SCAN's shifts by at most 0.01 eV, or 2% of their mean size. Between gases, such shifts were within about 5% of those of PySCF with all electrons, though each metal had only two or three gases. No larger cell was tried, and no second code has repeated a film.", "lab_check": "Against hydroxyls' measured O 1s shifts in eight crystalline hydroxides and oxyhydroxides, r²SCAN's were 14% (0.16 eV) off on average, mostly too small, which passes our bar of 25%. LAK's and HSE06's were 12% off. In amorphous InGaZnO₄, ZnGa₂O₄ and ZnAl₂O₄, seven separations of O 1s from a metal's line, less the same in that metal's own oxide, were 92% (0.23 eV) off in r²SCAN, which misses that bar, though the sources themselves scatter by 0.1 to 0.3 eV. The shifts of metal–metal bonds in GaSe and InSe had the right sign and were 33% too small, but are too few for a test. No shift at a vacancy or a hydride was checked.", "series": "XPS shifts: oxygen vacancies in amorphous Ga–Zn oxide (Ga:Zn = 2:1)", "cell": {"name": "cell 7, site 112", "atoms_with_no_defect": "Ga48 Zn24 O96", "side_Å": 12.9, "film's_density_g/cm³": 5.08}, "charge": "0", "metals_about_the_vacant_site_in_the_perfect_film": "Ga2Zn", "atoms_within_4_Å_of_the_defect_or_described_below,_by_their_numbers_in_this_cell,_xyz_in_Å": "the vacant site: 0.00 0.00 0.00; Zn 51: -0.27 0.84 -1.22; Ga 41: 1.07 -1.11 -0.18; Ga 13: -1.69 -0.74 0.03; O 87: 1.80 -0.59 1.57; O 86: -2.26 0.47 -1.27; O 91: 0.31 -2.52 0.91; O 166: -2.16 -0.42 1.72; O 108: -0.40 2.68 -0.78; O 107: 0.49 -2.01 -1.92; Ga 36: 1.49 0.91 2.54; O 106: 0.47 0.71 -3.05; O 122: 2.85 -1.23 -0.88; O 161: 1.10 2.52 1.81; O 137: -2.29 -2.33 -0.70; Ga 34: 0.62 -1.88 2.69; Ga 38: 1.07 3.20 0.12; Ga 8: 1.00 -0.99 -3.37; O 82: 0.40 -0.15 3.68; Zn 48: -1.72 0.13 3.52", "atoms": [{"line": "O 1s of atom 91", "is": "the most changed O within 4 Å", "neighbours_(and_how_many_O_each_metal_has)": "Ga at 1.82 Å (4 O), Ga at 1.92 Å (5 O), Ga at 1.94 Å (4 O)", "from_the_defect_Å": 2.7, "in_the_perfect_film": "Ga at 1.83 Å (4 O), Ga at 1.89 Å (4 O), Ga at 1.91 Å (5 O)", "moved_from_there_Å": 0.16, "initial-state_shift_in_r²SCAN_eV": 0.0, "of_which_the_change_from_the_perfect_film_eV": -0.43, "shift_with_the_hole_eV": {"r²SCAN": -0.07, "LAK": -0.06, "HSE06": -0.08}}, {"line": "Ga 2p of atom 41", "is": "a metal with a share of the trapped electrons", "neighbours": "O at 1.91, 1.94, 1.96 and 2.05 Å; nearest metal Zn at 2.59 Å", "from_the_defect_Å": 1.55, "in_the_perfect_film": "O at 1.84, 1.88, 1.91, 1.97 and 2.02 Å; nearest metal Ga at 2.94 Å", "moved_from_there_Å": 0.3, "s_electrons_gained_in_r²SCAN": 0.06, "initial-state_shift_in_r²SCAN_eV": 0.01, "of_which_the_change_from_the_perfect_film_eV": 0.16, "shift_with_the_hole_eV": {"r²SCAN": -0.44, "LAK": -0.42, "HSE06": -0.48}}, {"line": "Zn 2p of atom 51", "is": "a metal with a share of the trapped electrons", "neighbours": "O at 1.90, 1.97 and 2.03 Å; nearest metal Ga at 2.46 Å", "from_the_defect_Å": 1.51, "in_the_perfect_film": "O at 1.90, 1.91, 1.96 and 1.97 Å; nearest metal Ga at 2.72 Å", "moved_from_there_Å": 0.47, "s_electrons_gained_in_r²SCAN": 0.06, "initial-state_shift_in_r²SCAN_eV": 0.7, "of_which_the_change_from_the_perfect_film_eV": 0.78, "shift_with_the_hole_eV": {"r²SCAN": 0.05, "LAK": -0.01, "HSE06": 0.0}}], "other_atoms_within_4_Å": {"columns": "the atom (and its neighbours), its distance from the defect in Å, its initial-state shift in r²SCAN, and the change in that from the perfect film, in eV", "rows": ["Ga 13 (3 O, was 4 O) 1.84 -0.09 0.34", "O 87 (Ga3) 2.46 -0.33 0.07", "O 86 (Ga2Zn) 2.64 -0.39 -0.17", "O 166 (GaZn2) 2.80 -0.61 0.03", "O 108 (GaZn2, was GaZn3) 2.82 -0.32 -0.20", "O 107 (Ga3) 2.83 0.07 -0.28", "Ga 36 (4 O) 3.08 0.09 -0.06", "O 106 (Ga2Zn) 3.17 0.37 -0.20", "O 122 (Ga2Zn) 3.23 -0.07 0.06", "O 161 (Ga2Zn) 3.29 0.00 -0.04", "O 137 (Ga2Zn) 3.34 -0.05 -0.04", "Ga 34 (5 O, was 4 O) 3.34 -0.39 -0.29", "Ga 38 (4 O) 3.38 -0.37 -0.08", "Ga 8 (4 O) 3.65 0.26 -0.14", "O 82 (Ga3Zn) 3.70 0.88 -0.32", "Zn 48 (4 O) 3.92 0.01 -0.30"]}, "initial-state_shifts_in_r²SCAN_of_the_cell's_95_O": {"mean_change_from_the_perfect_film_of_the_11_within_4_Å_eV": -0.14, "greatest_eV": {"here": 1.0, "at_the_same_sites_in_the_perfect_film": 1.2}, "number_over_+0.8_eV": {"here": 3, "at_the_same_sites_in_the_perfect_film": 4}}, "mean_seconds_for_one_hole_on_16_vCPUs,_with_the_last_two_starting_from_r²SCAN's_orbitals": {"the start in PBEsol": 191, "r²SCAN": 232, "LAK": 245, "HSE06": 2273}, "run_times": ["r²SCAN ground state, with core levels and field gradients, in VASP, 2 runs (167 to 168 atoms): 407 to 568 s each on 16 vCPUs (AMD EPYC).", "single points with a core hole in r²SCAN, then LAK, then HSE06, in VASP, 3 runs (167 atoms): 2,486 to 3,497 s each on 16 vCPUs (AMD EPYC, Intel Xeon).", "LAK ground state, with core levels and field gradients, in VASP (167 atoms): 702 s on 16 vCPUs (AMD EPYC).", "HSE06 ground state, with core levels and field gradients, in VASP (167 atoms): 2,538 s on 16 vCPUs (AMD EPYC)."]}